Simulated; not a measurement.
{"formula": "Ca6GaN5", "space_group": "P6_3/mcm", "property": "spin–orbit splittings at the band edges", "method": {"name": "r²SCAN with spin–orbit coupling", "program": "dft", "known_error": "In our tests on 11 semiconductors with no atom heavier than tellurium, r²SCAN's split-off energies were typically 5% under the measured ones (in Carrier and Wei, arXiv:cond-mat/0403409), while its gaps are usually too narrow, and its spin splittings have had only one test against measurement (Sakano et al., arXiv:1205.3005)."}, "notes": ["The bands, and so the gap, were made self-consistent with spin–orbit coupling, with no atom moved.", "The crystal has an inversion, which with time reversal keeps every level twofold, so no band's spins are split."], "values": {"r²SCAN_gap_without_the_coupling_eV": 1.07, "r²SCAN_gap_with_the_coupling_eV": 1.07, "valence_top_at": "K", "conduction_bottom_at": "Γ", "valence_spin_splitting_meV": 0, "valence_spin_splitting_coefficient_α_eV_Å": 0, "conduction_spin_splitting_meV": 0, "conduction_spin_splitting_coefficient_α_eV_Å": 0}, "structure": {"cell": {"a": 6.287, "c": 12.13}, "sites": [["Ca", "12k", 0.4099, 0, 0.1228], ["Ga", "2a", 0, 0, 0.25], ["N", "4d", "1/3", "2/3", 0], ["N", "6g", 0.7037, 0, 0.25]], "relaxed_in": "r²SCAN", "starting_structure": "a calculated one from the Materials Project"}, "ground_state": {"method": "r²SCAN", "program": "dft", "energy_above_hull_meV_per_atom": 0, "magnetic_order": "none"}, "notes_on_the_results": {"notes": ["Without the coupling, neither edge is a threefold level that lies clear of the other bands, so no split-off energy is given.", "The remaining notes are on the crystal's structure and ground state.", "At its size, the gap in r²SCAN is typically 20 to 40% too narrow, by our tests, and can be under half the real one."]}, "run_times": {"this_property": ["r²SCAN+SOC single point with band energies (24 atoms, 32 k-points, with a search for the band edges): 3.8 min on 16 vCPUs (Intel Xeon)."]}}